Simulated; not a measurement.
{"formula": "KGaCl3", "space_group": "P2_1/c", "property": "relaxed structure and formation energy", "method": {"name": "r²SCAN+rVV10", "program": "dft"}, "notes": ["The hull is built from a list of measured and predicted phases of these elements, in the same method. Most of those were relaxed by a learned potential and then loosely by DFT, which in a few left the potential's cell as it was.", "A label such as Cl1 counts that element's sites, in the structure's order.", "The formation energy is relative to bcc K, α-Ga and Cl₂ molecules.", "The gap of a halide in r²SCAN+rVV10 is typically 25 to 35% too narrow, by our tests."], "caution": "Some of these results are doubtful; see the notes after them.", "structure": {"cell": {"a": 7.034, "b": 8.246, "c": 11.692, "beta": 122.56}, "sites": [["K", "4e", 0.2982, 0.1375, 0.251], ["Ga", "4e", 0.3603, 0.5987, 0.4342], ["Cl", "4e", 0.102, -0.0139, 0.7266], ["Cl", "4e", 0.1829, 0.6887, 0.5327], ["Cl", "4e", 0.5328, 0.6796, 0.9176]], "relaxed_in": "r²SCAN+rVV10", "before_relaxation": {"source": "a calculated one from the Open Quantum Materials Database", "space_group": "P2_1/c", "cell": {"a": 7.739, "b": 7.533, "c": 13.443, "beta": 115.66}, "sites": [["K", "4e", 0.2136, 0.0878, 0.1917], ["Ga", "4e", 0.3734, 0.5942, 0.4368], ["Cl", "4e", 0.1567, 0.0387, 0.7823], ["Cl", "4e", 0.1874, 0.7131, 0.5098], ["Cl", "4e", 0.4911, 0.6829, 0.8721]]}}, "values": {"formation_energy_eV_per_atom": -1.738, "energy_above_hull_meV_per_atom": 16, "cohesive_energy_eV_per_atom": 3.32, "band_gap_eV": 4.52, "gap_is_direct": false, "least_direct_gap_eV": 4.62, "density_g_per_cm3": 2.5, "volume_Å3_per_atom": 28.57, "magnetic_order": "none", "dimensions_of_bonding": 3, "is_polar": false, "nearest_neighbours_Å": {"Ga–Cl": 2.22, "K–Cl": 3.13}, "neighbours": {"K": "8 Cl at 3.13 to 3.49 Å", "Ga": "3 Cl (1 at 2.22, 1 at 2.23 and 1 at 2.26 Å) and 1 Ga at 2.37 Å [GaCl₃, with angles of 105, 108 and 109°]", "Cl1": "1 Ga at 2.22 Å and 2 K at 3.13 and 3.35 Å", "Cl2": "1 Ga at 2.23 Å and 3 K (1 at 3.25, 1 at 3.44 and 1 at 3.49 Å)", "Cl3": "1 Ga at 2.26 Å and 3 K (1 at 3.15, 1 at 3.18 and 1 at 3.41 Å)"}, "shortest_distances_of_other_pairs_Å": {"K–Ga": 3.81}, "lowest_mixture_of_other_formulas": [{"formula": "KGaCl4", "space_group": "P2_1/c", "share_of_atoms": 0.8, "formation_energy_eV_per_atom": -1.789, "structure_is_from": "the Materials Project"}, {"formula": "KCl", "space_group": "Fm-3m", "share_of_atoms": 0.133, "formation_energy_eV_per_atom": -2.288, "structure_is_from": "the Materials Project"}, {"formula": "Ga", "share_of_atoms": 0.067}], "energy_above_that_mixture_meV_per_atom": -1}, "notes_on_the_results": {"notes": ["DFT reaches this structure both by itself and after a learned potential has taken the relaxation's first steps. No distortion of lower symmetry was looked for, except any that an order of spins or orbitals brings, so the crystal may be unstable against one.", "The crystal's relaxation moved far from the starting structure.", "The crystal lies 16 meV per atom above another structure of this formula, one built by analogy with a form of KInBr₃, in space group P-3. That structure has a formation energy of −1.754 eV per atom and 26.7 Å³ per atom, and is listed with 20 atoms in its primitive cell. On its own mesh of k-points, that structure's gap is 4.2 eV in r²SCAN+rVV10.", "No moments survive from a start with parallel spins.", "The band gap is indirect, from Γ to the zone-boundary point k = (0.5, 0, 0). The least direct gap lies at the zone-boundary point k = (0, 0.5, 0.5). Here k is in the reciprocal axes of the conventional cell."], "on_the_method": {"known_error": "On compounds with a large volume per atom in our tests, it missed measured formation enthalpies by 0.06 eV per atom and volumes by 1.7% on average. Its competing phases and elements may have used any of our builds. Put on one zero, their energies agreed within 0.13 meV per atom in nine of ten, but about one magnetic run in fifty ended in another state."}}, "run_times": {"relaxation_and_ground_state": ["The learned potential PET-MAD, first guess at the structure, which DFT may not use (20 atoms): 17 s on 4 vCPUs (AMD EPYC).", "r²SCAN+rVV10 single point, 3 runs (20 atoms): from 14 s (72 k-points) to 23 s (24 k-points, spin-polarised) on 16 vCPUs (Intel Xeon), summing to 53 s.", "r²SCAN+rVV10 relaxation, 3 runs (20 atoms): from 8 s (12 k-points, 2 steps) to 20 s (12 k-points, 9 steps) on 16 vCPUs (Intel Xeon), summing to 45 s.", "r²SCAN+rVV10 single point with band energies, 2 runs (20 atoms, 24 k-points): 12 s (bands at 16 k-points) and 16 s (bands at 37 k-points) on 16 vCPUs (Intel Xeon).", "Together these used 35 vCPU-minutes."]}}